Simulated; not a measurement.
{"formula": "K5Np3O12", "space_group": "P-62m", "property": "altermagnetism and spin splitting", "method": {"name": "r²SCAN+U (U = 1 eV on Np)", "program": "dft", "known_error": "Its classing of a given order agreed with a second analysis for all 137 antiferromagnets in our tests, so it is as sure as the calculated order and structure."}, "notes": ["These values belong to the calculated collinear order, which may well not be the real one, and another order would have others.", "The values leave out spin–orbit coupling.", "The remaining notes are on the crystal's structure and ground state.", "The moments on neptunium are the spins alone, without the orbital moment, which opposes the spin and is usually as large or larger. The real moments on neptunium, and their order, may be quite different, or they may vanish.", "r²SCAN+U can choose the wrong magnetic order, or give one to a crystal that really has none."], "caution": "The crystal's structure or ground state is in some doubt; see the notes after the results.", "structure": {"cell": {"a": 10.66, "c": 3.491}, "sites": [["K", "2c", "1/3", "2/3", 0], ["K", "3f", 0.2855, 0, 0], ["Np", "3g", 0.6605, 0, 0.5], ["O", "3f", 0.5392, 0, 0], ["O", "3f", 0.7809, 0, 0], ["O", "6k", 0.2019, 0.7661, 0.5]], "relaxed_in": "r²SCAN+U (U = 1 eV on Np)", "starting_structure": "a calculated one from the Alexandria database"}, "values": {"is_altermagnet": false, "largest_spin_moment_within_a_sphere_μB": 0.67}, "ground_state": {"method": "r²SCAN+U", "program": "dft", "energy_above_hull_meV_per_atom": 52, "magnetic_order": "antiferromagnetic", "kind_of_order_is_decided_in_this_method": false}, "notes_on_the_results": {"notes": ["In the calculated order, spins are opposed in all of the Np–Np pairs at 3.49 Å. The real crystal's pattern can be another.", "It isn't an altermagnet, since a translation takes one spin's atoms to the other's, which makes the two spins' bands the same at every k-point. None of the orders that were searched is one.", "The remaining notes are on the crystal's structure and ground state.", "The magnetic order is undecided, since the lowest states are too close to rank with confidence.", "The crystal comes out as a metal with its U, which suits insulators: a U favours moments, and an order of charges or orbitals that would open a gap can be missed."]}}